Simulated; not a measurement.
{"formula": "YCuSnSe3", "space_group": "Cmcm", "property": "band gap", "method": {"name": "HSE06, without phonons or spin–orbit coupling, but for the values that name the coupling", "program": "dft", "known_error": "In our tests on 80 compounds of Cu or Ag, HSE06 missed the measured gap by 0.35 eV on average, and was usually too narrow."}, "notes": ["HSE06's band edges were sought on its k-mesh, at points where the ground state's bands lie at or near their edges, and where its own levels pointed to a narrower gap. So a place that symmetry doesn't fix is usually taken from those bands, and is only rough.", "The change that spin–orbit coupling makes to the gap is from HSE06 made self-consistent with it.", "Coordinates of k are in the reciprocal axes of the conventional cell."], "structure": {"cell": {"a": 4.017, "b": 13.418, "c": 10.585}, "sites": [["Y", "4a", 0, 0, 0], ["Cu", "4c", 0, 0.4715, 0.25], ["Sn", "4c", 0, 0.7622, 0.25], ["Se", "4c", 0, 0.0823, 0.25], ["Se", "8f", 0, 0.3582, 0.0697]], "relaxed_in": "r²SCAN", "starting_structure": "a calculated one from the Open Quantum Materials Database"}, "values": {"band_gap_eV": 1.67, "gap_type": "indirect", "valence_top_at": "near k = (0.13, 0, 0)", "conduction_bottom_at": "near k = (0.37, 1, 0)", "least_direct_gap_eV": 2.03, "least_direct_gap_at": "zone-boundary point k = (0, 1, 0)", "band_gap_with_spin_orbit_eV": 1.63, "least_direct_gap_with_spin_orbit_eV": 1.97}, "ground_state": {"method": "r²SCAN", "program": "dft", "energy_above_hull_meV_per_atom": 47, "band_gap_eV": 1.22, "band_gap_with_spin_orbit_eV": 1.17, "magnetic_order": "none"}, "run_times": {"this_property": ["HSE06 single point with band energies, 2 runs (12 atoms): 19 s (12 k-points, bands at 3 k-points) and 60 s (81 k-points, bands at 9 k-points) on 16 vCPUs (AMD EPYC).", "HSE06+SOC single point with band energies (12 atoms, 12 k-points, bands at 3 k-points): 75 s on 32 vCPUs (AMD EPYC).", "Together these used 61 vCPU-minutes."]}}